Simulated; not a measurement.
{"formula": "NbVMoRu", "space_group": "P4mm", "property": "electric field gradients and quadrupole couplings", "method": {"name": "r²SCAN", "program": "dft", "known_error": "In our tests on 74 crystals, 83 quadrupole couplings of various elements lay typically 10% from the measured ones, and within 25% four times in five, though small ones can be far off."}, "notes": ["The gradients are for atoms at rest. Vzz is the tensor's principal value of largest size. A coupling is the size of eQVzz/h, for the isotope's tabulated quadrupole moment Q (Stone, IAEA, INDC(NDS)-0833, 2021)."], "caution": "Some of these results are doubtful; see the notes after them.", "values": {"sites": {"Nb": {"Vzz_1e21_V_per_m2": 1.12, "asymmetry": 0.0, "Vzz_axis": "along c", "isotope": "93Nb", "quadrupole_coupling_size_MHz": 8.63, "highest_NQR_line_MHz": 1.44}, "V": {"Vzz_1e21_V_per_m2": -0.77, "asymmetry": 0.0, "isotope": "51V", "quadrupole_coupling_size_MHz": 0.968, "highest_NQR_line_MHz": 0.207}, "Mo": {"Vzz_1e21_V_per_m2": 6.08, "asymmetry": 0.0, "isotope": "95Mo", "quadrupole_coupling_size_MHz": 3.23, "highest_NQR_line_MHz": 0.97}, "Ru": {"Vzz_1e21_V_per_m2": -4.54, "asymmetry": 0.0, "isotope": "101Ru", "quadrupole_coupling_size_MHz": 50.5, "highest_NQR_line_MHz": 15.2}}}, "structure": {"cell": {"a": 3.109, "c": 6.232}, "sites": [["Nb", "1a", 0, 0, 0], ["V", "1a", 0, 0, 0.4954], ["Mo", "1b", 0.5, 0.5, 0.2648], ["Ru", "1b", 0.5, 0.5, 0.7437]], "relaxed_in": "r²SCAN", "starting_structure": "a calculated one from the Alexandria database"}, "ground_state": {"method": "r²SCAN", "program": "dft", "energy_above_hull_meV_per_atom": 51, "magnetic_order": "none"}, "notes_on_the_results": {"notes": ["By Löwdin's projections, Nb's d orbitals hold 4.21 electrons, and dxy + dx²−y² − (dxz + dyz)/2 − dz² is +0.03, with z along the axis of Vzz. These counts move charge from anions to cations, so they compare only between sites with like neighbours, and to about 0.03 electron. A positive imbalance makes Vzz more positive, but uneven p orbitals, which aren't counted, often outweigh it.", "At V, Mo and Ru, a coarser mesh of k-points may change the gradient by up to a quarter, or by 0.04 × 10²¹ V/m² where it is small."]}, "run_times": {"this_property": ["r²SCAN single point with electric field gradients (4 atoms, 16,224 k-points): 17 s on 16 vCPUs (AMD EPYC).", "r²SCAN single point with electric field gradients (4 atoms, 6,084 k-points): 58 s on 4 vCPUs (Intel Xeon).", "r²SCAN single point (4 atoms, 3,388 k-points): 59 s on 4 vCPUs (Intel Xeon).", "Together these used 12 vCPU-minutes."]}}